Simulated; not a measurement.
{"title": "The residual resistivity of Al3Sc (L12) with N between the sites, 12.0 for each 100 of all its sites", "composition, at.%": {"Sc": 22.3, "Al": 67.0, "N": 10.7}, "the perfect crystal": "Al3Sc (L12), Pm-3m (221)", "series": ["The residual resistivity of Al3Sc (L12) with N between the sites", "The residual resistivity of Al3Sc (L12) with defects, about 12 for each 100 of all the crystal's sites", "The residual resistivity of conductors with N between the sites, about 12 for each 100 of all the crystal's sites"], "method": "The Kubo–Greenwood formula, summed by our own script on the levels and velocities of plane-wave PAW DFT in VASP 6.6.1, in r²SCAN, PBEsol and LDA, all on structures that PBEsol relaxed at 520 eV on 2×2×2 k-points. Each method has one self-consistent run on each cell, on 8 other inequivalent k-points, at 400 eV, with a Gaussian smearing of 0.1 eV and the PBE PAW datasets N, Al and Sc_sv. The runs have no spin, and no moments were tried. A periodic cell conducts perfectly by itself, so each one's conductivity, as a mean over directions, was summed with an added scattering rate η of 0.1 to 0.5 eV (a Lorentzian's half width), and fitted to 1/(ρ + aη) + cη. The result is the cells' mean ρ, and the extrapolation is our own. The atoms are at rest, so it leaves out phonons, as well as grain boundaries, surfaces, spin–orbit coupling and localisation beyond the cell.", "structures found by": "Three supercells of different shapes each had 52 Sc and 156 Al sites. In each, 25 N atoms were put at random, but at least 2.45 Å apart, on images of one place. That place is the lowest that the learned potential PET-MAD found for a lone one, by relaxing it from 5 holes and points between neighbours. Each cell was shaken and relaxed on PET-MAD, and PBEsol then relaxed its atoms and its cell. The disorder is frozen in, and wasn't annealed. We didn't calculate whether the crystal would hold so much, or would hold it in this form, so a real film may instead have other defects, clusters or a second phase.", "our tests": "We compared about 680 of our results with about 3 defects for each 100 sites, in PBEsol, with the dilute limit by another method and program, which they needn't match exactly. In hosts with ample carriers, about 530 defects with no spin gave a median of 0.99 times that limit, with four fifths between 0.78 and 1.22 times, and all between 0.3 and 2.5. Another 70 weak scatterers, whose limit is under 5 µΩ·cm, gave 0.8 to 2.3 times, and 34 that were run with spin 0.2 to 1.9. In semimetals and other hosts with few carriers, 46 gave 0.1 to 3.3 times. That leaves out the cases that we call unresolved and ten whose guests lay in another place, and no larger amount was compared. The functionals share these errors, so their spread is no bound on them.", "lab check": "This method narrowly passed its lab check on crystals. r²SCAN (or PBEsol, for three with moments) was off by a factor of 1.32 on average, where our limit for passing is 1.35, against the measured residual resistivities of 21 crystals with 2 to 26% of vacancies or solutes. It gave 0.6 to 1.3 times the measured value, but 3.5 times for one nitride whose perfect crystal is unstable. It put in the right order all ten pairs that differ only in amount, and whose measured values differ by over 20%. None had interstitials or exchanged atoms, and none was of NiAl, TiN, Ru, Mo, Rh or Ir.", "results": {"r²SCAN": {"the residual resistivity, in µΩ·cm": 106, "the same from each cell alone, µΩ·cm": [109, 104, 105], "the same from η of 0.2 to 0.6 eV, µΩ·cm": 108, "the same for the perfect crystal, which should give zero, µΩ·cm": 0.2, "states at the Fermi level, per eV and atom": 0.32, "the perfect crystal's states there": 0.29}, "PBEsol": {"the residual resistivity, in µΩ·cm": 103, "the same from each cell alone, µΩ·cm": [106, 101, 101], "the same from η of 0.2 to 0.6 eV, µΩ·cm": 105, "the same for the perfect crystal, which should give zero, µΩ·cm": 0.3, "states at the Fermi level, per eV and atom": 0.35, "the perfect crystal's states there": 0.31}, "LDA": {"the residual resistivity, in µΩ·cm": 102, "the same from each cell alone, µΩ·cm": [106, 101, 100], "the same from η of 0.2 to 0.6 eV, µΩ·cm": 105, "the same for the perfect crystal, which should give zero, µΩ·cm": 0.3, "states at the Fermi level, per eV and atom": 0.36, "the perfect crystal's states there": 0.31}}, "the methods' range, as % of their mean": 4, "the resistivity over the number of defects for each 100 of all the sites, µΩ·cm": {"r²SCAN": 8.8, "PBEsol": 8.6, "LDA": 8.5}, "each element's rough share of the states at the Fermi level within the atoms' spheres, in r²SCAN, %": {"Sc": 60, "Al": 33, "N": 8}, "the relaxed cells, in PBEsol": {"density, g/cm³": 3.16, "the perfect crystal's density, g/cm³": 3.08, "swelling over the perfect crystal with as many sites, % by volume (unsure by 0.5 points or more)": 3.0, "a guest's mean number of host atoms within 1.25 times its distance from the second nearest": {"Al": 4.0, "Sc": 2.0}, "the largest principal strain of any cell against the perfect crystal, at equal volumes, % (unsure by up to 2 points)": 0.7, "rms move of the atoms from their sites, Å": 0.09, "shortest and typical distance from an atom of the first element to the nearest of the second, Å": {"N–N": [2.82, 2.88], "N–Sc": [2.09, 2.17], "N–Al": [1.95, 1.99], "Sc–Sc": [3.7, 3.98], "Sc–Al": [2.75, 2.83], "Al–Al": [2.81, 2.85]}}, "the first cell": {"vectors, Å": [[-0.001, 8.232, -12.376], [0.003, 12.364, 8.262], [16.443, 0.002, 0.003]], "atoms, Å": [["N", 4.1, 18.51, -4.15], ["N", 8.29, 6.21, 0.0], ["N", 12.36, 8.25, 2.13], ["N", 4.14, 12.43, -2.01], ["N", 4.11, 2.15, -0.05], ["N", 4.04, 14.29, -4.2], ["N", 12.33, 6.2, 4.15], ["N", 16.44, 10.3, 4.13], ["N", 12.31, 18.55, -4.02], ["N", 4.12, 8.18, -2.08], ["N", 4.18, 12.26, -6.25], ["N", 10.34, 8.09, -8.27], ["N", 8.13, 12.47, 2.08], ["N", 12.31, 4.15, 2.1], ["N", 16.39, 12.33, -6.18], ["N", 6.15, 12.4, -4.12], ["N", 10.31, 12.41, -8.24], ["N", 6.22, 8.16, -4.05], ["N", 8.19, 8.14, 2.07], ["N", 12.42, 12.44, 2.1], ["N", 6.09, 8.19, -8.4], ["N", 14.4, 12.35, 0.03], ["N", 2.0, 8.23, -4.12], ["N", 8.17, 16.47, -2.06], ["N", 16.43, 10.32, -8.29], ["Al", 16.43, 10.29, -10.35], ["Al", 1.99, 8.21, -10.35], ["Al", 2.03, 2.14, -0.04], ["Al", 16.41, 6.2, -2.06], ["Al", 2.02, 4.22, -2.06], ["Al", 2.0, 6.21, -4.14], ["Al", 16.41, 6.24, 1.98], ["Al", 2.01, 4.18, 1.99], ["Al", 2.03, 6.24, -0.01], ["Al", 16.42, 10.31, -6.22], ["Al", 1.96, 8.2, -6.2], ["Al", 1.97, 10.32, -8.3], ["Al", 16.44, 10.28, -2.0], ["Al", 2.09, 8.27, -2.06], ["Al", 1.94, 10.22, -4.11], ["Al", 0.04, 10.31, 2.11], ["Al", 2.08, 8.25, 2.09], ["Al", 2.12, 10.29, 0.07], ["Al", 0.03, 10.29, 6.18], ["Al", 2.05, 16.46, -6.2], ["Al", 2.04, 10.32, 4.17], ["Al", 0.05, 14.35, -6.14], ["Al", 2.0, 12.31, -6.25], ["Al", 2.04, 14.4, -8.24], ["Al", 0.07, 14.42, -2.01], ["Al", 2.12, 12.28, -1.93], ["Al", 2.05, 14.34, -4.12], ["Al", 0.01, 14.47, 2.1], ["Al", 2.12, 12.39, 2.16], ["Al", 2.09, 14.44, 0.07], ["Al", 16.43, 2.13, -2.05], ["Al", 2.03, 12.4, 6.19], ["Al", 2.06, 14.51, 4.17], ["Al", 0.01, 18.48, -2.08], ["Al", 2.04, 16.43, -2.04], ["Al", 2.02, 18.51, -4.12], ["Al", 16.42, 6.13, -6.2], ["Al", 2.06, 4.14, -6.19], ["Al", 2.02, 6.09, -8.27], ["Al", 4.05, 10.33, -10.41], ["Al", 6.11, 8.21, -10.36], ["Al", 6.16, 2.1, 0.03], ["Al", 4.1, 6.23, -2.06], ["Al", 6.2, 4.2, -2.06], ["Al", 6.19, 6.19, -4.17], ["Al", 4.13, 6.22, 2.12], ["Al", 6.16, 4.16, 2.05], ["Al", 6.26, 6.22, 0.0], ["Al", 4.04, 10.29, -6.32], ["Al", 6.19, 8.23, -6.21], ["Al", 6.13, 10.22, -8.29], ["Al", 4.13, 10.24, -1.96], ["Al", 6.16, 8.3, -2.08], ["Al", 6.26, 10.27, -4.12], ["Al", 4.14, 10.31, 2.17], ["Al", 6.21, 8.29, 2.13], ["Al", 6.17, 10.33, 0.04], ["Al", 4.1, 10.29, 6.19], ["Al", 6.18, 16.43, -6.22], ["Al", 6.17, 10.31, 4.19], ["Al", 4.05, 14.27, -6.22], ["Al", 6.15, 12.29, -6.16], ["Al", 6.14, 14.39, -8.21], ["Al", 4.1, 14.39, -2.05], ["Al", 6.14, 12.27, -2.11], ["Al", 6.13, 14.35, -4.16], ["Al", 4.13, 14.49, 2.16], ["Al", 6.17, 12.35, 2.15], ["Al", 6.14, 14.46, 0.05], ["Al", 4.1, 2.17, -2.06], ["Al", 6.2, 12.37, 6.24], ["Al", 6.17, 14.49, 4.22], ["Al", 4.07, 18.52, -2.09], ["Al", 6.15, 16.44, -2.06], ["Al", 6.16, 18.52, -4.12], ["Al", 4.09, 6.18, -6.23], ["Al", 6.13, 4.13, -6.14], ["Al", 6.1, 6.19, -8.21], ["Al", 8.25, 10.27, -10.29], ["Al", 10.32, 8.31, -10.27], ["Al", 10.25, 2.06, 0.01], ["Al", 8.26, 6.17, -2.04], ["Al", 10.28, 4.11, -2.1], ["Al", 10.33, 6.14, -4.15], ["Al", 8.27, 6.18, 2.07], ["Al", 10.31, 4.1, 2.13], ["Al", 10.29, 6.2, -0.01], ["Al", 8.22, 10.25, -6.21], ["Al", 10.35, 8.23, -6.25], ["Al", 10.32, 10.3, -8.24], ["Al", 8.24, 10.34, -2.12], ["Al", 10.33, 8.26, -2.15], ["Al", 10.36, 10.28, -4.18], ["Al", 8.22, 10.34, 2.08], ["Al", 10.28, 8.29, 2.1], ["Al", 10.25, 10.35, 0.05], ["Al", 8.22, 10.31, 6.23], ["Al", 10.28, 16.48, -6.13], ["Al", 10.25, 10.34, 4.13], ["Al", 8.22, 14.4, -6.2], ["Al", 10.31, 12.29, -6.24], ["Al", 10.32, 14.4, -8.22], ["Al", 8.22, 14.43, -2.1], ["Al", 10.29, 12.36, -2.14], ["Al", 10.29, 14.39, -4.15], ["Al", 8.24, 14.43, 2.11], ["Al", 10.24, 12.39, 2.1], ["Al", 10.25, 14.44, 0.0], ["Al", 8.21, 2.05, -2.02], ["Al", 10.26, 12.37, 6.29], ["Al", 10.28, 14.43, 4.17], ["Al", 8.21, 18.48, -2.06], ["Al", 10.23, 16.43, -2.07], ["Al", 10.29, 18.52, -4.07], ["Al", 8.22, 6.14, -6.15], ["Al", 10.29, 16.46, 2.1], ["Al", 10.31, 6.11, -8.26], ["Al", 12.37, 10.34, -10.32], ["Al", 14.47, 8.2, -10.35], ["Al", 14.41, 2.11, -0.01], ["Al", 12.33, 6.19, -2.12], ["Al", 14.38, 4.16, -2.09], ["Al", 14.37, 6.16, -4.15], ["Al", 12.33, 6.24, 2.1], ["Al", 14.33, 4.22, 1.99], ["Al", 14.36, 6.25, -0.01], ["Al", 12.36, 10.22, -6.16], ["Al", 14.38, 8.21, -6.22], ["Al", 14.45, 10.22, -8.27], ["Al", 12.33, 10.3, -2.13], ["Al", 14.35, 8.27, -2.07], ["Al", 14.34, 10.29, -4.1], ["Al", 12.3, 10.35, 2.08], ["Al", 14.34, 8.28, 2.06], ["Al", 14.37, 10.34, 0.01], ["Al", 12.33, 10.36, 6.35], ["Al", 14.41, 16.47, -6.11], ["Al", 14.44, 10.36, 4.15], ["Al", 12.37, 14.43, -6.18], ["Al", 14.43, 12.32, -6.1], ["Al", 14.33, 6.23, 4.09], ["Al", 12.33, 14.39, -2.09], ["Al", 14.42, 12.35, -2.0], ["Al", 14.45, 14.4, -4.05], ["Al", 12.29, 14.41, 2.09], ["Al", 14.39, 12.39, 2.07], ["Al", 14.42, 14.39, 0.0], ["Al", 12.33, 2.08, -2.07], ["Al", 14.4, 12.41, 6.24], ["Al", 14.39, 14.48, 4.14], ["Al", 12.41, 18.52, -2.06], ["Al", 14.42, 16.42, -2.06], ["Al", 14.4, 18.52, -4.09], ["Al", 12.37, 6.1, -6.22], ["Al", 14.4, 16.43, 2.07], ["Al", 14.43, 6.07, -8.27], ["Sc", 0.01, 12.37, 8.23], ["Sc", 16.43, 4.15, -4.11], ["Sc", 16.41, 4.17, 0.0], ["Sc", 0.0, 8.11, -8.28], ["Sc", 16.29, 8.27, -4.16], ["Sc", 0.0, 8.3, 0.0], ["Sc", 16.39, 8.13, 4.15], ["Sc", 16.34, 12.49, -8.37], ["Sc", 0.05, 12.33, -3.97], ["Sc", 0.15, 12.35, 0.07], ["Sc", 16.43, 12.48, 4.14], ["Sc", 0.04, 16.43, -4.14], ["Sc", 0.01, 16.44, 0.01], ["Sc", 4.06, 0.03, -0.01], ["Sc", 4.1, 4.22, -4.08], ["Sc", 4.14, 4.3, 0.01], ["Sc", 3.94, 8.24, -8.3], ["Sc", 4.11, 8.36, -4.3], ["Sc", 4.19, 8.25, 0.15], ["Sc", 4.1, 8.21, 4.2], ["Sc", 4.05, 12.28, -8.43], ["Sc", 3.97, 12.08, -4.13], ["Sc", 4.15, 12.36, 0.19], ["Sc", 4.12, 12.41, 4.23], ["Sc", 4.11, 16.42, -4.14], ["Sc", 4.13, 16.47, -0.02], ["Sc", 8.21, 8.21, -12.3], ["Sc", 8.22, 4.13, -4.1], ["Sc", 8.25, 4.05, 0.05], ["Sc", 8.22, 8.2, -8.24], ["Sc", 8.37, 8.24, -4.17], ["Sc", 8.24, 8.37, -0.1], ["Sc", 8.29, 8.25, 4.25], ["Sc", 8.07, 12.31, -8.22], ["Sc", 8.36, 12.3, -4.2], ["Sc", 8.18, 12.4, -0.09], ["Sc", 8.24, 12.36, 4.24], ["Sc", 8.17, 16.43, -4.22], ["Sc", 8.19, 16.49, 0.1], ["Sc", 12.35, 0.12, 0.06], ["Sc", 12.33, 4.1, -4.14], ["Sc", 12.31, 4.13, -0.11], ["Sc", 12.5, 8.19, -8.32], ["Sc", 12.36, 8.19, -4.18], ["Sc", 12.28, 8.3, -0.06], ["Sc", 12.39, 8.43, 4.28], ["Sc", 12.51, 12.24, -8.13], ["Sc", 12.36, 12.38, -4.17], ["Sc", 12.22, 12.36, -0.07], ["Sc", 12.32, 12.34, 4.27], ["Sc", 12.35, 16.38, -4.12], ["Sc", 12.33, 16.42, -0.02]]}, "run_times": ["relaxations with the learned potential PET-MAD, and not DFT, 5 runs (57 to 233 atoms): 35 to 5,881 s each on 4 vCPUs (AMD EPYC).", "PBEsol relaxation, in VASP, 4 runs (208 to 233 atoms): 497 to 4,185 s each on 32 vCPUs (AMD EPYC).", "r²SCAN single point with optical matrix elements, in VASP, 6 runs (208 to 233 atoms): 1,599 to 5,673 s each on 32 vCPUs (AMD EPYC, Intel Xeon).", "PBEsol single point with optical matrix elements, in VASP, 6 runs (208 to 233 atoms): 833 to 2,705 s each on 32 vCPUs (AMD EPYC).", "LDA single point with optical matrix elements, in VASP, 6 runs (208 to 233 atoms): 1,334 to 2,790 s each on 32 vCPUs (AMD EPYC)."]}